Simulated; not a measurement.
{"formula": "Mn2TaAl", "space_group": "Fm-3m", "property": "magnetocrystalline anisotropy and orbital moments", "method": {"name": "r²SCAN with spin–orbit coupling, by second variation with a local stand-in for r²SCAN's exchange–correlation kernel in the spins' response", "program": "dft", "known_error": "We haven't tested its orbital moments against measurements."}, "notes": ["Orbital moments are means over a site's atoms, within atomic spheres, in second variation, and positive where parallel to the atom's spin.", "The finest k-mesh has 729 points, with 45 empty bands and a smearing of 0.1 eV.", "The remaining notes are on the crystal's structure and ground state.", "The magnetic orders were compared without spin–orbit coupling, which is strong on Ta, and can change which is lowest.", "r²SCAN can give a metal moments that are too large, or that the real one lacks, and can choose the wrong order."], "structure": {"cell": {"a": 6.145}, "sites": [["Mn", "8c", 0.25, 0.25, 0.25], ["Ta", "4a", 0, 0, 0], ["Al", "4b", 0.5, 0.5, 0.5]], "relaxed_in": "r²SCAN", "starting_structure": "a calculated one from the Materials Project"}, "values": {"anisotropy_constant_MJ_per_m3": null, "spin_magnetisation_T": 0.92, "orbital_moments_μB": {"spins along a": {"Mn": -0.009, "Ta": -0.049}}}, "ground_state": {"method": "r²SCAN", "program": "dft", "energy_above_hull_meV_per_atom": 24, "magnetic_order": "ferrimagnetic"}, "notes_on_the_results": {"notes": ["Spin–orbit coupling is added to the collinear state by second variation. In r²SCAN the spin moments within atomic spheres are Mn 2.94, Ta −0.81, Al −0.08 μB.", "The crystal and its order are cubic, so to second order in the coupling no direction is favoured. The fourth-order constant that is left isn't calculated. In a metal it is usually some hundredths of a MJ/m³, but can be much more where an atom has a large orbital moment."]}, "run_times": {"this_property": ["r²SCAN single point with force-theorem magnetic anisotropy (4 atoms, 9×9×9 k-mesh, spin-polarised): 12 s on 4 vCPUs (AMD EPYC)."]}}